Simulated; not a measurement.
{"formula": "C16H15NO5", "space_group": "P2_1", "property": "orbital make-up of the electronic states", "method": {"name": "r²SCAN+rVV10, with Löwdin's projections of the states", "program": "our DFT code", "known_error": "In our tests on 61 crystals, our DFT code and VASP agreed within 0.05 eV on a centre and 1 point on a share nine times in ten, but another choice of orbitals often changes a share by 10 to 60% of itself, and typically moves a centre by 0.1 eV, or by 0.3 for an early metal's d and 0.7 for a metal's p."}, "notes": ["Our DFT code projects the states on free atoms' orbitals, made orthogonal by Löwdin's method, and our own script averages over energy, so counts and shares are approximate.", "A shell's centre is the mean energy of the middle 80% of its filled states, over all its element's atoms, and its marks are the means around their 10% and 90% points. Its count includes its share of the bonds, so a formally empty shell has one too.", "Energies are from the valence-band top, and states are counted down to −12 eV. A shell may have gaps between its marks, so its centre is a mean and needn't be a level. Weight in a distant band can pull a mark far out, and the centre too.", "The shares of the highest filled and the lowest empty state are means over any states that are degenerate with them. Those within 0.3 eV can differ, since a flatter band nearby can outweigh that state.", "The rest of the states lies in shells that aren't named, such as most elements' outer s, or in no orbital, as between the atoms.", "The remaining notes are on the crystal's structure and ground state.", "In a crystal of molecules, the gap in r²SCAN+rVV10 was typically 35 to 45% narrower than by G₀W₀ in our tests."], "caution": "Some of these results are doubtful; see the notes after them.", "values": {"filled_shells": {"C 2p": {"electrons_per_atom": 2.6, "centre_eV": -5.51, "lower_mark_eV": -9.6, "upper_mark_eV": -1.4}, "H 1s": {"electrons_per_atom": 0.7, "centre_eV": -6.15, "lower_mark_eV": -9.8, "upper_mark_eV": -3.6}, "O 2p": {"electrons_per_atom": 4.3, "centre_eV": -4.88, "lower_mark_eV": -8.7, "upper_mark_eV": -1.9}, "N 2p": {"electrons_per_atom": 3.1, "centre_eV": -5.63, "lower_mark_eV": -10.1, "upper_mark_eV": -1.4}}, "shares_within_0.3_eV_of_the_valence_band_top_percent": {"C 2p": 60, "O 2p": 25, "N 2p": 10, "H 1s": 3, "the rest": 2}, "shares_within_0.3_eV_of_the_conduction_band_bottom_percent": {"C 2p": 71, "O 2p": 17, "N 2p": 4, "H 1s": 3, "the rest": 6}, "shares_of_the_highest_filled_state_percent": {"C 2p": 60, "O 2p": 25, "N 2p": 10, "H 1s": 3, "the rest": 2}, "shares_of_the_lowest_empty_state_percent": {"C 2p": 72, "O 2p": 16, "N 2p": 3, "H 1s": 3, "the rest": 5}}, "structure": {"cell": {"a": 5.267, "b": 7.825, "c": 16.503, "beta": 94.09}, "sites": [["C", "2a", 0.0636, 0, 0.1108], ["C", "2a", 0.0981, 0.7029, 0.4848], ["C", "2a", 0.0981, 0.4658, 0.0537], ["C", "2a", 0.187, 0.4527, 0.1348], ["C", "2a", 0.2491, 0.1102, 0.324], ["C", "2a", 0.228, 0.5677, 0.0009], ["C", "2a", 0.2905, 0.8232, 0.523], ["C", "2a", 0.2938, 0.082, 0.7101], ["C", "2a", 0.371, 0.956, 0.3017], ["C", "2a", 0.4015, 0.2404, 0.3024], ["C", "2a", 0.3911, 0.4273, 0.3124], ["C", "2a", 0.3873, 0.0082, 0.632], ["C", "2a", 0.4048, 0.5406, 0.1637], ["C", "2a", 0.4124, 0.5037, 0.7321], ["C", "2a", 0.444, 0.6584, 0.0304], ["C", "2a", 0.4673, 0.1449, 0.889], ["H", "2a", 0.0423, 0.8611, 0.1057], ["H", "2a", 0.0714, 0.8963, 0.9672], ["H", "2a", 0.0898, 0.0361, 0.1744], ["H", "2a", 0.0873, 0.2181, 0.491], ["H", "2a", 0.0698, 0.1239, 0.351], ["H", "2a", 0.0817, 0.7227, 0.4191], ["H", "2a", 0.084, 0.3736, 0.1753], ["H", "2a", 0.1695, 0.573, 0.4958], ["H", "2a", 0.2305, 0.0394, 0.0797], ["H", "2a", 0.2014, 0.4679, 0.3266], ["H", "2a", 0.2991, 0.8278, 0.3071], ["H", "2a", 0.2983, 0.2131, 0.8664], ["H", "2a", 0.2613, 0.4342, 0.7578], ["H", "2a", 0.45, 0.1048, 0.59], ["H", "2a", 0.4599, 0.2398, 1.0109], ["O", "2a", 0.1074, 0.1622, 0.7275], ["O", "2a", 0.16, 0.5867, 0.9206], ["O", "2a", 0.2111, 0.8942, 0.5919], ["O", "2a", 0.39, 0.6769, 0.7319], ["O", "2a", 0.4961, 0.855, 0.4984], ["N", "2a", 0.4941, 0.5256, 0.2453]], "relaxed_in": "r²SCAN+rVV10", "starting_structure": "a measured one from the Crystallography Open Database"}, "ground_state": {"method": "r²SCAN+rVV10", "program": "our DFT code", "energy_above_hull_meV_per_atom": 259, "magnetic_order": "none"}, "notes_on_the_results": {"notes": ["What a shell has below the lowest energy that is counted, as in the 2s bands of N, O and F, is left out, so its count can be short. That limit may run through a band here, so the marks and centres of N 2p may depend on it.", "The remaining notes are on the crystal's structure and ground state.", "Its volume ends 9% smaller than in the measured structure from which it began. The calculation leaves out thermal and zero-point expansion."]}, "run_times": {"this_property": ["Our DFT code, r²SCAN+rVV10 single point with density of states (74 atoms, 60 k-points, 308-point k-mesh for the density of states): 5.1 min on 16 vCPUs (Intel Xeon)."]}}